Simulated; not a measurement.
{"formula": "Cu4Ga3AlSe8", "space_group": "P1", "property": "surface energy and band edges", "of": {"face": "(1 1 2)", "terminations": ["Cu2Ga2Se4, with Cu2GaAlSe4 at 1.98 Å beneath it as cut", "Cu2GaAlSe4, with Cu2Ga2Se4 at 1.98 Å beneath it as cut"]}, "method": {"name": "r²SCAN on a slab, with HSE06 for the band edges that are marked so", "program": "dft", "known_error": "In our tests on ten faces, ionisation energies were on average 0.4 eV off in HSE06 and 0.8 in r²SCAN, and up to 1.1 and 1.7 too low (MgO), and seven faces' affinities 0.3 and 0.4 eV off on average, and up to 0.9 and 1.2; the surface energy is untested."}, "notes": ["The cut breaks 4.6 Cu–Se (2.40 to 2.42 Å), 3.4 Ga–Se (2.43 Å) and 1.1 Al–Se (2.41 Å) bonds per nm², for the two new faces together.", "The slab's two sides differ, so its energy and stress are their means, and any pair of numbers is in the order of the terminations.", "The slab is bare and stoichiometric. A learned potential (PET-OMat) chose its cut and starting positions, from which r²SCAN relaxed it, with its middle held. A reconstruction may have been missed.", "The remaining notes are on the crystal's structure and ground state.", "r²SCAN puts Cu's and Ag's filled d levels too high, so such a compound's gap is typically 0.6 to 1.1 eV too narrow, and can close."], "values": {"mean_surface_energy_J_per_m2": 0.44, "ionisation_energy_eV": [5.11, 5.15], "electron_affinity_eV": [4.34, 4.38], "ionisation_energy_hse06_eV": [5.69, 5.74], "electron_affinity_hse06_eV": [4.13, 4.18], "mean_tensile_surface_stress_averaged_over_directions_N_per_m": 0.6, "outer_atoms_move_out_from_slab_middle_A": [{"Se": {"least": 0.0, "greatest": 0.37}, "Cu": -0.56, "Ga": -0.58}, {"Se": {"least": -0.02, "greatest": 0.39}, "Cu": -0.57, "Al": -0.68, "Ga": -0.56}]}, "structure": {"cell": {"a": 5.605, "b": 6.813, "c": 10.452, "alpha": 89.42, "beta": 74.45, "gamma": 65.71}, "sites": [["Cu", "1a", 0, 0, 0], ["Cu", "1a", 0.1232, 0.1251, 0.6245], ["Cu", "1a", 0.4986, 0.4992, 0.4999], ["Cu", "1a", 0.6257, 0.624, 0.1252], ["Ga", "1a", 0.3736, 0.3749, 0.8749], ["Ga", "1a", 0.7487, 0.7499, 0.7501], ["Ga", "1a", 0.8751, 0.8743, 0.3748], ["Al", "1a", 0.2499, 0.2493, 0.2497], ["Se", "1a", 0.0655, 0.812, 0.5624], ["Se", "1a", 0.1893, 0.9377, 0.1865], ["Se", "1a", 0.3076, 0.0626, 0.812], ["Se", "1a", 0.435, 0.1882, 0.4369], ["Se", "1a", 0.5621, 0.3117, 0.0637], ["Se", "1a", 0.688, 0.4356, 0.6857], ["Se", "1a", 0.8131, 0.5594, 0.3124], ["Se", "1a", 0.9346, 0.6895, 0.9395]], "relaxed_in": "r²SCAN", "starting_structure": "a guess, made by putting other elements into another crystal's structure, and relaxing or resizing it with learned potentials", "slab": {"atoms": 80, "thickness_A": 19.8, "surface_cell": {"a": 6.81, "b": 13.12, "gamma": 79.4}}}, "ground_state": {"method": "r²SCAN", "program": "dft", "energy_above_hull_meV_per_atom": 1, "magnetic_order": "none"}, "run_times": {"this_property": ["The learned potential PET-OMat, first guess at the structure, which DFT may not use (16 atoms): 9 s on 4 vCPUs (AMD EPYC).", "The learned potential PET-OMat, screening and relaxations of candidate slabs, 5 runs (at most 128 atoms): from 46 s (1 face) to 4.9 min (19 faces) on 16 vCPUs, summing to 8.6 min.", "r²SCAN single point, 27 runs: from 16 s (32 atoms, 9 k-points, cell with vacuum) to 7.8 min (96 atoms, 36 k-points, cell with vacuum) on 16 vCPUs (AMD EPYC), summing to 49 min.", "r²SCAN relaxation in a fixed cell, 8 runs (cell with vacuum): from 40 s (32 atoms, 16 k-points, 5 steps) to 2.9 min (80 atoms, 8 k-points, 5 steps) on 16 vCPUs (AMD EPYC), summing to 13 min.", "r²SCAN single point with band energies, 6 runs: from 15 s (16 atoms, 60 k-points, bands at 1 k-point) to 5.1 min (80 atoms, 15 k-points, bands at 17 k-points, cell with vacuum) on 16 vCPUs (AMD EPYC), summing to 15 min.", "HSE06 single point (16 atoms, 60 k-points): 37 s on 32 vCPUs (AMD EPYC).", "HSE06 single point, 4 runs (cell with vacuum): from 1.7 min (32 atoms, 9 k-points) to 5.0 min (48 atoms, 6 k-points) on 16 vCPUs (AMD EPYC), summing to 13 min.", "Together these used 27 vCPU-hours.", "These runs were for 6 cuts of its faces together."]}}